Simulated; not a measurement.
{"formula": "Ca2MnPaO6", "space_group": "P2_1/c", "property": "magnetic ground state among collinear orders", "method": {"name": "r²SCAN+U (U = 1.7 eV on Mn)", "program": "dft", "known_error": "On oxides and halides with a U in our tests, it told rightly whether a magnet has a net moment or is an antiferromagnet in 158 of 184, missed measured ordered moments by 0.3 μB on average, and gave an order to 10 of 11 that really have none."}, "notes": ["The moments are spins alone, and a site's is that within a sphere whose radius is about 0.4 of its atom's shortest bond.", "A label such as O3 counts that element's sites, in the structure's order.", "The values with spin–orbit coupling rest on a further run, with no atom moved and the spins started along c. All the others leave it out.", "Few compounds of Pa have been made, so a missing competing phase is likelier than usual.", "In our tests on oxides, the gap in r²SCAN with a U missed measured ones by 0.5 eV on average, and was about as often too wide as too narrow."], "caution": "Some of these results are doubtful; see the notes after them.", "structure": {"cell": {"a": 5.54, "b": 5.639, "c": 9.819, "beta": 119.94}, "sites": [["Ca", "4e", 0.2058, 0.0521, 0.7398], ["Mn", "2a", 0, 0, 0], ["Pa", "2d", 0.5, 0, 0.5], ["O", "4e", 0.133, 0.2245, 0.4419], ["O", "4e", 0.1969, 0.6996, 0.4266], ["O", "4e", 0.3931, 0.0526, 0.2667]], "relaxed_in": "r²SCAN+U (U = 1.7 eV on Mn)", "starting_structure": "a calculated one from the Alexandria database"}, "values": {"magnetic_order": "antiferromagnetic", "kind_of_order_is_decided_in_this_method": true, "net_moment_μB_per_formula_unit": 0.0, "site_moments_μB": {"Mn": [3.34, -3.34], "O3": [0.03, -0.03]}, "with_spin_orbit": {"sizes_of_spin_moments_μB": {"Mn": 3.34}}, "without_it_on_the_same_k_points": {"sizes_of_spin_moments_μB": {"Mn": 3.34}}, "list_of_orders": [{"order": "the ground state's order (spins opposed in all of the Mn–Mn pairs at 5.54 Å, all at 5.64 Å and half at 5.66 Å)", "energy_meV_per_magnetic_atom": -1.9}, {"order": "spins opposed in none of the Mn–Mn pairs at 5.54 Å, all at 5.64 Å and half at 5.66 Å", "energy_meV_per_magnetic_atom": -1.1}, {"order": "spins opposed in none of the Mn–Mn pairs at 5.54 Å, none at 5.64 Å and all at 5.66 Å", "energy_meV_per_magnetic_atom": -0.5}, {"order": "spins opposed in all of the Mn–Mn pairs at 5.54 Å, none at 5.64 Å and all at 5.66 Å", "energy_meV_per_magnetic_atom": -0.2}, {"order": "parallel spins", "energy_meV_per_magnetic_atom": 0}]}, "ground_state": {"method": "r²SCAN+U", "program": "dft", "energy_above_hull_meV_per_atom": 61}, "notes_on_the_results": {"notes": ["By their coarse meshes of k-points, the list's energies can be several meV off.", "Spins are opposed in all of the Mn–Mn pairs at 5.54 Å and in all at 5.64 Å. The spins form alternating (1 1 −1) layers, 3.9 Å apart.", "This is the lowest state found from eight collinear starts. The list's distances and energies, per Mn, are from rougher runs with fewer k-points, on the structure relaxed from parallel spins. With the full k-points, and relaxed only where that promised a gain, this state lies 1.9 meV per Mn below parallel spins. Relaxing this order promised next to no gain, so its structure is the one to which the parallel start relaxed. The list leaves out further states, from −0.1 up.", "The electrons with a U may settle in several states, and this is the lowest that a search found in this cell."]}}